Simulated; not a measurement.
{"formula": "MnFePtAl", "space_group": "F-43m", "property": "plasma frequency and Fermi velocity", "method": {"name": "r²SCAN", "program": "The DFT code and BoltzTraP2 26.3.1", "known_error": "In our tests on 28 metals, its plasma frequencies missed the measured ones by 13% in the median and were mostly too high, most of all in the magnets Fe and FeSn, at 1.7 and 2.6 times the measured."}, "notes": ["BoltzTraP2 interpolated the bands from 56 irreducible k-points. The sums over the Fermi surface are at 300 K, without spin–orbit coupling. The plasma frequency is Drude's, unscreened. All electrons are taken to have one mean free path λ, which isn't calculated. Correlations that make electrons heavier are left out.", "These are the figures of the magnetic order that is given, and can change much with that order.", "The remaining notes are on the crystal's structure and ground state.", "r²SCAN puts the magnetic metals Cr, Fe and Co too low in energy beside many of their compounds, so one that has been made can seem unstable, most of all where that element is among its competing phases.", "r²SCAN can give a metal moments that are too large, or that the real one lacks, and can choose the wrong order."], "caution": "The crystal's structure or ground state is in some doubt; see the notes after the results.", "structure": {"cell": {"a": 6.022}, "sites": [["Mn", "4a", 0, 0, 0], ["Fe", "4c", 0.25, 0.25, 0.25], ["Pt", "4d", 0.75, 0.75, 0.75], ["Al", "4b", 0.5, 0.5, 0.5]], "relaxed_in": "r²SCAN", "starting_structure": "a calculated one from the Open Quantum Materials Database"}, "values": {"plasma_frequency_eV": 3.43, "rms_fermi_velocity_1e5_m_per_s": 4.05, "resistivity_times_mean_free_path_1e-16_ohm_m2": 19.3, "spin_polarisation_of_current_percent": 47}, "ground_state": {"method": "r²SCAN", "program": "dft", "energy_above_hull_meV_per_atom": 109, "magnetic_order": "ferrimagnetic"}, "notes_on_the_results": {"notes": ["The mean plasma frequency is 2.95 eV for the majority spin and 1.76 eV for the minority spin, which add in squares. In these sums the two spins have 0.14 and 0.24 states per eV and atom, with root-mean-square velocities of 5.72 and 2.62 × 10⁵ m/s. With one relaxation time, the current's spin polarisation is 47%, in favour of the majority spin.", "The remaining notes are on the crystal's structure and ground state.", "In its magnetic order, a distortion shifts atoms by up to 0.07 Å, which is averaged out in the structure that is given."]}, "run_times": {"this_property": ["r²SCAN single point with band energies, 3 runs (16 atoms, 500 k-points, spin-polarised): from 13 s (bands at 28 k-points) to 55 s (bands at 320 k-points) on 16 vCPUs, summing to 96 s.", "BoltzTraP2, band interpolation and Boltzmann transport, 2 runs (16 atoms, 14 bands): 5 s (28 irreducible k-points) and 5 s (56 irreducible k-points) on 4 vCPUs (Intel Xeon).", "Together these used 26 vCPU-minutes."]}}